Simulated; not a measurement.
{"formula": "Co3Ir", "space_group": "Imm2", "property": "plasma frequency and Fermi velocity", "method": {"name": "r²SCAN", "program": "The DFT code and BoltzTraP2 26.3.1", "known_error": "In our tests on 28 metals, its plasma frequencies missed the measured ones by 13% in the median and were mostly too high, most of all in the magnets Fe and FeSn, at 1.7 and 2.6 times the measured."}, "notes": ["BoltzTraP2 interpolated the bands from 645 irreducible k-points. The sums over the Fermi surface are at 300 K, without spin–orbit coupling. The plasma frequency is Drude's, unscreened. All electrons are taken to have one mean free path λ, which isn't calculated. Correlations that make electrons heavier are left out.", "These are the figures of the magnetic order that is given, and can change much with that order.", "The remaining notes are on the crystal's structure and ground state.", "r²SCAN puts the magnetic metals Cr, Fe and Co too low in energy beside many of their compounds, so one that has been made can seem unstable, most of all where that element is among its competing phases.", "r²SCAN can give a metal moments that are too large, or that the real one lacks, and can choose the wrong order."], "caution": "The crystal's structure or ground state is in some doubt; see the notes after the results.", "values": {"plasma_frequency_eV": 5.15, "rms_fermi_velocity_1e5_m_per_s": 3.66, "resistivity_times_mean_free_path_1e-16_ohm_m2": 7.64, "lowest_plasma_frequency_eV": 4.64, "highest_plasma_frequency_eV": 5.71, "resistivity_times_mean_free_path_along_best_axis_1e-16_ohm_m2": 6.75, "resistivity_times_mean_free_path_along_worst_axis_1e-16_ohm_m2": 9.2, "spin_polarisation_of_current_percent": 14}, "structure": {"cell": {"a": 2.616, "b": 8.205, "c": 4.392}, "sites": [["Co", "2a", 0, 0, 0], ["Co", "4d", 0, 0.2555, 0.3465], ["Ir", "2b", 0, 0.5, 0.9954]], "relaxed_in": "r²SCAN", "starting_structure": "a calculated one from the Alexandria database"}, "ground_state": {"method": "r²SCAN", "program": "dft", "energy_above_hull_meV_per_atom": 23, "magnetic_order": "ferromagnetic"}, "notes_on_the_results": {"notes": ["The plasma frequency is 5.71 eV along a, 5.02 along c and 4.64 along b, with a root mean square of 5.15.", "The resistivity times λ is 6.75 × 10⁻¹⁶ Ω m² along a, 7.35 along b and 9.20 along c, with a harmonic mean of 7.64.", "The mean plasma frequency is 3.89 eV for the majority spin and 3.37 eV for the minority spin, which add in squares. In these sums the two spins have 0.29 and 0.60 states per eV and atom, with root-mean-square velocities of 4.88 and 2.91 × 10⁵ m/s. With one relaxation time, the current's spin polarisation is 14%, in favour of the majority spin.", "The remaining notes are on the crystal's structure and ground state.", "Another structure of this formula, one built by analogy with a form of Mn₃Ir, in space group P6_3/mmc, lies 7 meV per atom below the crystal."]}, "run_times": {"this_property": ["r²SCAN single point with band energies, 3 runs (4 atoms, 5,184 k-points, spin-polarised): from 23 s (bands at 249 k-points) to 26 s (bands at 645 k-points) on 16 vCPUs (AMD EPYC), summing to 73 s.", "BoltzTraP2, band interpolation and Boltzmann transport, 2 runs (4 atoms, 13 bands): 29 s (249 irreducible k-points) and 30 s (645 irreducible k-points) on 4 vCPUs (AMD EPYC).", "Together these used 23 vCPU-minutes."]}}